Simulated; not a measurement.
{"formula": "Rb2(NH3)2C2", "space_group": "C2/m", "property": "elastic stiffness", "method": {"name": "r²SCAN, from the stresses under strains of about 1% with the atoms relaxed, at 0 K", "program": "dft", "known_error": "In our tests of r²SCAN on semiconductors and insulators without moments, the bulk modulus was typically 6% from the measured one (167 crystals), and the shear modulus 4%, mostly too high (57)."}, "notes": ["The constants are the independent ones, in Voigt's notation, with x along a and y in the plane of a and b.", "The first three moduli are a polycrystal's, as Hill's means of Reuss's and Voigt's bounds, and they give the sound speeds and the Debye temperature. The hydrostatic bulk modulus is a single crystal's, in the limit of zero pressure. The minimum conductivity is Cahill's estimate of what vibrations alone would carry in the same solid fully disordered, at high temperature, and isn't the crystal's.", "An elastically stable crystal can still have unstable vibrations.", "The remaining notes are on the crystal's structure and ground state.", "The gap in r²SCAN is typically 20 to 30% too narrow, by our tests."], "caution": "Some of these results are doubtful; see the notes after them.", "structure": {"cell": {"a": 10.759, "b": 4.92, "c": 11.516, "beta": 99.59}, "sites": [["Rb", "4i", 0.0801, 0, 0.3386], ["Rb", "4i", 0.3107, 0, 0.8998], ["C", "4i", 0.0076, 0, 0.947], ["C", "4i", 0.4507, 0, 0.4621], ["N", "4i", 0.2351, 0, 0.6258], ["N", "4i", 0.3749, 0, 0.1761], ["H", "4i", 0.2993, 0, 0.5688], ["H", "4i", 0.3919, 0, 0.2666], ["H", "8j", 0.0808, 0.3329, 0.8521], ["H", "8j", 0.1786, 0.1674, 0.6033]], "relaxed_in": "r²SCAN", "starting_structure": "a calculated one from the Materials Cloud three-dimensional crystals database, as copied in the data set Massive Atomic Diversity"}, "values": {"bulk_modulus_GPa": 18.6, "shear_modulus_GPa": 7.5, "young_modulus_GPa": 19.9, "poisson_ratio": 0.32, "elastically_stable": true, "elastic_constants_GPa": {"C11": 19.4, "C12": 20.2, "C13": 12.0, "C22": 36.0, "C23": 13.8, "C33": 40.2, "C44": 8.4, "C55": 7.5, "C66": 13.9, "C15": 3.3, "C25": -0.3, "C35": 1.2, "C46": -1.4}, "density_g_per_cm3": 2.53, "hydrostatic_bulk_modulus_GPa": 16.4, "bulk_modulus_bounds_GPa": [16.4, 20.8], "shear_modulus_bounds_GPa": [5.8, 9.3], "universal_anisotropy_index": 3.3, "bulk_over_shear_modulus": 2.47, "young_moduli_along_x_y_z_GPa": [6.1, 12.9, 32.6], "linear_compressibilities_along_x_y_z_per_TPa": [60.9, -11.0, 11.3], "longitudinal_sound_speed_km_per_s": 3.36, "transverse_sound_speed_km_per_s": 1.72, "mean_sound_speed_km_per_s": 1.93, "debye_temperature_K": 248, "minimum_lattice_thermal_conductivity_W_per_m_K": 0.7}, "ground_state": {"method": "r²SCAN", "program": "dft", "energy_above_hull_meV_per_atom": 188, "magnetic_order": "none"}, "notes_on_the_results": {"notes": ["The crystal is so anisotropic that its polycrystal's shear modulus, and what follows from that, is only a rough guide."]}, "run_times": {"this_property": ["r²SCAN relaxation in a fixed cell for the elastic constants, 9 runs (24 atoms, 72 k-points): from 9 s (1 step) to 19 s (5 steps) on 16 vCPUs (AMD EPYC), summing to 2.0 min."]}}